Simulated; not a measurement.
{"formula": "Na2AgPS4", "space_group": "Pmn2_1", "property": "relaxed structure and formation energy", "method": {"name": "r²SCAN", "program": "dft", "known_error": "On compounds other than oxides and halides in our tests, it missed measured formation enthalpies by 0.06 eV per atom and volumes by 1.6% on average. Its competing phases and elements may have used any of our builds. Put on one zero, their energies agreed within 0.13 meV per atom in nine of ten, but about one magnetic run in fifty ended in another state."}, "notes": ["A learned potential took the relaxation's first steps, and DFT finished it. No distortion of lower symmetry was looked for, except any that an order of spins or orbitals brings, so the crystal may be unstable against one.", "The hull is built from a list of measured and predicted phases of these elements, in the same method. Most of those were relaxed by a learned potential and then loosely by DFT, which in a few left the potential's cell as it was.", "In our tests the cohesive energies of 22 transition metals missed by 0.4 eV per atom on average, and a compound carries its elements' errors in proportion.", "A label such as S1 counts that element's sites, in the structure's order.", "The formation energy is relative to bcc Na, fcc Ag, black P (measured enthalpies usually start from red P or else from white P, which lies higher) and orthorhombic S₈.", "Our list of phases has no other structure of this formula, so none was compared.", "r²SCAN puts Cu's and Ag's filled d levels too high, so such a compound's gap is typically 0.6 to 1.1 eV too narrow, and can close."], "caution": "Some of these results are doubtful; see the notes after them.", "structure": {"cell": {"a": 7.696, "b": 6.697, "c": 6.889}, "sites": [["Na", "4b", 0.2459, 0.3011, 0], ["Ag", "2a", 0, 0.2384, 0.4287], ["P", "2a", 0, 0.72, 0.9261], ["S", "2a", 0, 0.474, 0.7456], ["S", "2a", 0, 0.6126, 0.2031], ["S", "4b", 0.2095, 0.8984, 0.8596]], "relaxed_in": "r²SCAN", "before_relaxation": {"source": "a calculated one from the Alexandria database", "space_group": "Pmn2_1", "cell": {"a": 7.745, "b": 7.246, "c": 6.842}, "sites": [["Na", "4b", 0.2419, 0.2321, 0], ["Ag", "2a", 0, 0.3188, 0.4375], ["P", "2a", 0, 0.6937, 0.9671], ["S", "2a", 0, 0.4516, 0.8118], ["S", "2a", 0, 0.639, 0.2615], ["S", "4b", 0.214, 0.8525, 0.8938]]}}, "values": {"formation_energy_eV_per_atom": -0.756, "energy_above_hull_meV_per_atom": 36, "cohesive_energy_eV_per_atom": 3.28, "band_gap_eV": 2.29, "gap_is_direct": false, "least_direct_gap_eV": 2.31, "density_g_per_cm3": 2.93, "volume_Å3_per_atom": 22.19, "magnetic_order": "none", "dimensions_of_bonding": 3, "is_polar": true, "nearest_neighbours_Å": {"P–S": 2.04, "Ag–S": 2.46, "Na–S": 2.83}, "neighbours": {"Na": "6 S at 2.83 to 3.15 Å [distorted NaS₆ trigonal prism]", "Ag": "4 S (2 at 2.46, 1 at 2.69 and 1 at 2.95 Å) [AgS₄, with angles of 86, 102, 112 and 130°]", "P": "4 S (1 at 2.04 and 3 at 2.06 Å)", "S1": "1 P at 2.06 Å, 1 Ag at 2.69 Å and 4 Na (2 at 2.83 and 2 at 2.99 Å)", "S2": "1 P at 2.04 Å, 4 Na (2 at 2.89 and 2 at 3.15 Å) and 1 Ag at 2.95 Å", "S3": "1 P at 2.06 Å, 1 Ag at 2.46 Å (P–S–Ag 117°) and 2 Na at 2.84 and 2.88 Å"}, "shortest_distances_of_other_pairs_Å": {"Na–P": 3.42, "Na–Ag": 3.53, "Na–Na": 3.78}, "lowest_mixture_of_other_formulas": [{"formula": "Na3PS4", "space_group": "P-42_1c", "share_of_atoms": 0.667, "formation_energy_eV_per_atom": -1.055, "structure_is_from": "the Materials Project"}, {"formula": "Ag3PS4", "space_group": "Pmn2_1", "share_of_atoms": 0.333, "formation_energy_eV_per_atom": -0.266, "structure_is_from": "the Materials Project"}], "energy_above_that_mixture_meV_per_atom": 36}, "notes_on_the_results": {"notes": ["The crystal's relaxation moved far from the starting structure.", "Through its 6 S, Na shares edges with 4 Na, 2 Ag and 2 P, and corners with 6 Na (Na–S–Na 136 to 174°), 2 Ag and 2 P. Through its 4 S, Ag shares edges with 4 Na, and corners with 4 Na and 4 P. Through its 4 S, P shares edges with 4 Na, and corners with 4 Na and 4 Ag.", "No moments survive from a start with parallel spins.", "The band gap is indirect, from Γ to a point near k = (0, 0.15, 0). At their nearest, the two edges' k-points lie 0.14 Å⁻¹ apart. The least direct gap lies at a point near k = (0, 0.07, 0). Here k is in the reciprocal axes of the conventional cell."]}, "run_times": {"relaxation_and_ground_state": ["The learned potential PET-MAD, first guess at the structure, which DFT may not use (16 atoms): 15 s on 4 vCPUs (AMD EPYC).", "r²SCAN single point, 2 runs (16 atoms): 28 s (36 k-points, spin-polarised) and 28 s (120 k-points) on 4 vCPUs (Intel Xeon).", "r²SCAN relaxation, 2 runs (16 atoms, 36 k-points): 12 s (2 steps) and 21 s (10 steps) on 16 vCPUs (Intel Xeon).", "r²SCAN single point with band energies (16 atoms, 36 k-points, bands at 66 k-points): 10 s on 16 vCPUs (AMD EPYC).", "r²SCAN single point with band energies, 2 runs (16 atoms, 36 k-points): 20 s (bands at 12 k-points) and 20 s (bands at 8 k-points) on 4 vCPUs (Intel Xeon).", "Together these used 19 vCPU-minutes."]}}